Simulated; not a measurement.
{"formula": "CoNiIr", "space_group": "Imm2", "property": "magnetic ground state among collinear orders", "method": {"name": "r²SCAN", "program": "dft", "known_error": "On metals of V to Ni other than oxides and halides in our tests, it told rightly whether a magnet has a net moment or is an antiferromagnet in 82 of 96, made strong magnets' net moments 14% too large on average, and gave moments to 13 of 22 that have no magnetic order. Its competing phases and elements may have used any of our builds. Put on one zero, their energies agreed within 0.13 meV per atom in nine of ten, but about one magnetic run in fifty ended in another state."}, "notes": ["The moments are spins alone, and a site's is that within a sphere whose radius is about 0.4 of its atom's shortest bond.", "The values with spin–orbit coupling rest on a further run, with no atom moved and the spins started along c. All the others leave it out.", "Moments that are too large can reverse the polarisation's sign, as they do in iron.", "r²SCAN puts the magnetic metals Cr, Fe and Co too low in energy beside many of their compounds, so one that has been made can seem unstable, most of all where that element is among its competing phases.", "In our tests r²SCAN made most magnetic metals' net moments too large, a few by over half. A weak moment can be several times too large, and even a large one may not be real.", "The magnetic orders were compared without spin–orbit coupling, which is strong on Ir, and can change which is lowest."], "caution": "Some of these results are doubtful; see the notes after them.", "values": {"magnetic_order": "ferromagnetic", "kind_of_order_is_decided_in_this_method": true, "net_moment_μB_per_formula_unit": 3.42, "magnetisation_T": 1.1, "site_moments_μB": {"Co": 2.08, "Ni": 0.78, "Ir": 0.73}, "spin_polarisation_at_fermi_level_percent": -30, "with_spin_orbit": {"sizes_of_spin_moments_μB": {"Co": 2.06, "Ni": 0.75, "Ir": 0.66}, "net_spin_moment_μB_per_formula_unit": 3.3}, "without_it_on_the_same_k_points": {"sizes_of_spin_moments_μB": {"Co": 2.08, "Ni": 0.78, "Ir": 0.73}, "net_spin_moment_μB_per_formula_unit": 3.42}, "list_of_orders": [{"order": "parallel spins", "energy_meV_per_magnetic_atom": 0}, {"order": "spins opposed in 1/5 of the Co–Ni pairs at 2.57 Å and none of the Co–Co pairs at 2.59 Å (0.5 μB on Ni and 0.1 μB on Ir)", "energy_meV_per_magnetic_atom": 72}, {"order": "spins opposed in 2/5 of the Co–Ni pairs at 2.57 Å and none of the Co–Co pairs at 2.59 Å (0.3 μB on Ni and 0.1 μB on Ir)", "energy_meV_per_magnetic_atom": 92}, {"order": "spins opposed in all of the Ir–Ni pairs at 2.55 Å, 2/5 of the Co–Ni pairs at 2.57 Å and half of the Co–Co pairs at 2.59 Å (0.3 μB on only half of the Ni and 0.2 μB on Ir)", "energy_meV_per_magnetic_atom": 95}]}, "structure": {"cell": {"a": 2.596, "b": 3.648, "c": 7.671}, "sites": [["Co", "2a", 0, 0, 0], ["Ni", "2a", 0, 0, 0.335], ["Ir", "2a", 0, 0, 0.6669]], "relaxed_in": "r²SCAN", "starting_structure": "a calculated one from the Alexandria database"}, "ground_state": {"method": "r²SCAN", "program": "dft", "energy_above_hull_meV_per_atom": 63}, "notes_on_the_results": {"notes": ["By their coarse meshes of k-points, the list's energies can be several meV off.", "The polarisation is averaged over about 0.1 eV, and is negative since it favours the minority spin.", "This is the lowest state found from 13 collinear starts. The list's distances and energies, per Co or Ni atom, are from rougher runs with fewer k-points, on the structure relaxed from parallel spins. With the two compared states relaxed and with the full k-points, the best other state lies 65 meV per Co or Ni atom higher. The list leaves out further states, from +115 up."]}}